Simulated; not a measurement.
{"formula": "SrCa2I6", "space_group": "C2/m", "property": "spin–orbit splittings at the band edges", "method": {"name": "r²SCAN with spin–orbit coupling", "program": "dft", "known_error": "In our tests on 11 semiconductors with no atom heavier than tellurium, r²SCAN's split-off energies were typically 5% under the measured ones (in Carrier and Wei, arXiv:cond-mat/0403409), while its gaps are usually too narrow, and its spin splittings have had only one test against measurement (Sakano et al., arXiv:1205.3005)."}, "notes": ["The bands, and so the gap, were made self-consistent with spin–orbit coupling, with no atom moved.", "The crystal has an inversion, which with time reversal keeps every level twofold, so no band's spins are split.", "Coordinates of k are in the reciprocal axes of the conventional cell.", "The remaining notes are on the crystal's structure and ground state.", "The gap of a halide in r²SCAN+rVV10 is typically 25 to 35% too narrow, by our tests.", "With spin–orbit coupling a gap in r²SCAN+rVV10 is usually too narrow, so it needn't be nearer the real one than the gap without."], "caution": "The crystal's structure or ground state is in some doubt; see the notes after the results.", "structure": {"cell": {"a": 19.175, "b": 4.558, "c": 8.805, "beta": 99.66}, "sites": [["Sr", "2a", 0, 0, 0], ["Ca", "4i", 0.3318, 0, 0.662], ["I", "4i", 0.1726, 0, 0.0934], ["I", "4i", 0.1664, 0, 0.5838], ["I", "4i", 0.4976, 0, 0.7355]], "relaxed_in": "r²SCAN+rVV10", "starting_structure": "a calculated one from the Alexandria database"}, "values": {"r²SCAN_gap_without_the_coupling_eV": 3.93, "r²SCAN_gap_with_the_coupling_eV": 3.66, "valence_top_at": "Γ", "conduction_bottom_at": "zone-boundary point k = (1, 0, 0)", "valence_spin_splitting_meV": 0, "valence_spin_splitting_coefficient_α_eV_Å": 0, "conduction_spin_splitting_meV": 0, "conduction_spin_splitting_coefficient_α_eV_Å": 0}, "ground_state": {"method": "r²SCAN+rVV10", "program": "dft", "energy_above_hull_meV_per_atom": 9, "magnetic_order": "none"}, "notes_on_the_results": {"notes": ["Without the coupling, the valence edge at Γ has three levels within 268 meV. With it, the second pair of levels there lies 194 meV lower than the first, and the third 667 meV lower. The closest fit to one threefold level has a split-off energy of 535 meV. That doesn't count as a value, since without the coupling another level lies 427 meV lower, and the coupling here may be strong enough to mingle the two.", "Without the coupling, the conduction edge isn't a threefold level that lies clear of the other bands, so it gets no split-off energy.", "The remaining notes are on the crystal's structure and ground state.", "Only estimates put some other structures of this formula higher, so one may still be lower. They rest partly on a stored DFT result in the DFT code's r²SCAN+rVV10, and partly on structures that a learned potential relaxed, and DFT didn't."]}, "run_times": {"this_property": ["r²SCAN single point, 2 runs (9 atoms): 7 s (24 k-points) and 33 s (120 k-points) on 4 vCPUs (Intel Xeon).", "r²SCAN single point with band energies (9 atoms, 24 k-points, bands at 78 k-points): 26 s on 16 vCPUs (Intel Xeon).", "r²SCAN single point with band energies, 2 runs (9 atoms, 24 k-points): 25 s (bands at 22 k-points) and 43 s (bands at 54 k-points) on 4 vCPUs (Intel Xeon).", "r²SCAN+SOC single point with band energies (9 atoms, 24 k-points, with a search for the band edges over many further k-points): 25 s on 16 vCPUs (Intel Xeon).", "Together these used 21 vCPU-minutes."]}}